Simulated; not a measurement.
{"subject": "A step of wet etching: the Ti–N bond of Ti(OOH)(OH)₂–NHTi(OH)₃, attacked in water by H₂O₂, keeping its O–O bond, with 3 further water molecules", "context": "The cluster is a free molecule that stands for one site of titanium nitride in peroxide, with no lattice to hold it. A metal starts with at most four neighbours here, fewer than it has in many solids, and so may react far more easily than its film. Its levels include its uptake of water, which is taken to be fast, so they aren't like for like with a nonmetal's. It can take up only the case's own few waters, which it shares with any second metal, so it may still have too few. The etchant is met in peroxide baths. Clusters and etchants are crossed systematically, so this needn't be a workable etch, and one step's rate isn't a film's etch rate.", "cluster_smiles": "O[O][Ti:1]([OH])([OH])[NH:2][Ti]([OH])([OH])[OH]", "etchant_smiles": "[OH:3]O", "numbered_atoms": "1 is the centre, 2 leaves it, and 3 or an atom like it attacks. Protons on N, O, S and halogens are free to move, so the names are of the starting forms.", "total_charge": 0, "method": {"search": "A learned potential (OrbMol-v2), with a correction for the solvent that we fitted to DFT, searched at random for the complexes, intermediates and saddles, with protons passing directly or by way of the other molecules. It kept only paths on which the named etchant breaks the named bond, though a water may bind the centre too, and which leave the cluster's other bonds whole. So an attack by another of the molecules, on another bond or on a capping group may be faster. It also left out structures with a further bridge to a metal, which can be much lower. Most of that search ran on a quicker network that we taught to copy the potential, which then refined the lowest. A second search tried more of the waters on each metal, and other ways of sharing them and their protons, at the minima and saddles of the likelier paths, and a third did so again at those that then seemed to decide the barrier. DFT converged those that seemed clearly lower, and ωB97M-V chose among them. B3LYP-D4 binds each of a metal's ligands about 10 kJ/mol more weakly than ωB97M-V. That, and its liking for H₃O⁺, were then allowed for in choosing those forms, the paths and the side wells. All structures are closed shells, so no path by way of radicals, or of the solid's own electrons and holes, was searched.", "structures_and_vibrations": "B3LYP-D4 in PySCF, in a C-PCM continuum of water with SMD's radii (but at least 2 Å for metals), then converged the lowest candidates, followed each saddle downhill to both its ends by relaxations in short steps, and gave the vibrations, by differences of its forces. Its basis is def2-SVP on H to F, and def2-TZVP on heavier atoms without the main groups' f functions, with diffuse functions on N, chalcogens and halogens. Every structure, vibration and energy here is from DFT or beyond. ", "energies": "Final energies are single points by PySCF, in the def2-TZVPD basis with density fitting, in SMD's continuum of water at 25 °C, with SMD18's radii for Br and I and at least 2 Å for each metal. Elements past Kr have def2's scalar-relativistic core potentials, and there is no other relativity, no spin–orbit coupling and no counterpoise correction. The second continuum is C-PCM, with 1.2 times the van der Waals radii (1.32 Å for H, and at least 2.4 Å for metals) and no surface tensions. The values in a vacuum are on the same structures. There most ions with two or more negative charges don't bind their last electrons, which only the basis holds in. CCSD(T) is a composite estimate of its basis limit in a vacuum, with ωB97M-V's solvation energy added: Hartree–Fock in quadruple zeta, MP2's correlation extrapolated from triple and quadruple zeta (both by PySCF), and Psi4's DLPNO-CCSD(T) less its local MP2 in triple zeta, with its normal cut-offs, but for a tight one on pairs and looser ones on triples. The bases are jun-cc-pV(n+d)Z for H, B to F and Al to Cl, cc-pwCVnZ for the d block, and aug-cc-pwCVnZ less its highest diffuse shell for the heavier p block, with core potentials from Cu on. The d block's outer cores and the heavier p block's d shells are correlated, and other cores are frozen. On 14 small reactions of ours, the local approximation was 0.014 eV (0.6% of their mean size) from canonical CCSD(T) on average, and at most 0.04 eV (3%), and bound every complex a little too weakly.", "charges_and_bond_orders": "Charges, Wiberg's bond orders (both in intrinsic atomic orbitals) and frontier levels are ωB97M-V's in SMD. Atoms are numbered by their lines in that point's own structure, and angles are in degrees.", "free_energies": "A free energy adds to each method's energy the zero-point and thermal terms of a rigid rotor and harmonic oscillator, with Grimme's free-rotor entropy for soft modes, at 1 mol/L. Each state is the lowest arrangement that was found for it, with no symmetry number or entropy of conformers, so values are for one bond. Changes of conformer and of hydrogen bonds, the moves of protons away from an intermediate's centre or within the reactants' and products' complexes, and a metal's uptake of water are all taken to be fast.", "barriers_and_rates": "The barrier is the largest rise in free energy along the path, from the separate reactants, their complex, or any intermediate that is reached before that rise's top. B3LYP-D4, with estimated thermal terms, judges which minima off the path are so reached. But where such a minimum seemed deep enough to raise the barrier, and its way in lay within about 30 kJ/mol of that top, ωB97M-V at 25 °C settles it for all methods. Every method's barrier is along the path that is lowest by ωB97M-V, which needn't be its own lowest. Rates are Eyring's, with no tunnelling or recrossing. The continuum is that of pure water at 25 °C at every temperature, which is a rough stand-in for a hot or concentrated bath, and its own entropy is counted in the energy. Bringing molecules together costs a gas's entropy here, so a barrier from the separate reactants probably grows too fast with temperature, by roughly 15 kJ/mol in 100 K, and these rates give no reliable activation energy."}, "known_errors": "These calculations missed their check against measurements, in every method. On 31 measured rates of molecules in water, ωB97M-V's barriers are 13 kJ/mol (17%) off on average, which is over a hundredfold in rate. It orders 49 of 53 clearly different pairs of molecules' rates rightly, but its differences are about as far off as the measured ones are large. Against 19 etch rates of Si, Ge and their compounds, each taken as one site's barrier, it's 27 kJ/mol (30%) off, and orders only 16 of 21 clear pairs rightly, so it doesn't predict selectivities. Its 22 activation energies are 30 kJ/mol (51%) too low on average. No molecule tested an oxidation, fluoride's attack on Si, or any bond of Si or Ge but Si–O, and nothing tested HfO₂, ZrO₂, a low-k film or any III–V compound but AlN. For metals, ωB97M-V's barriers are 15 kJ/mol (29%) too low on average for eight exchanges on dissolved Al and Ga. Against nine etch rates of metals' oxides they are 44 (54%) too low, and order only 8 of 14 clear pairs rightly. In our own tests, three new searches in place of the one, with an earlier and less thorough way of following them up, moved 102 barriers by 4 kJ/mol (6%) on average, 13 of them by over 10, and by at most 26. Converging and vibrating the structures again in a triple-zeta basis on every atom moved 21 smaller cases' barriers by 1.2 kJ/mol (1.4%) on average, and by at most 4. The forces leave out the grid's response. Adding it, on a finer grid, moved 34 structures' free energies by 0.3 kJ/mol on average (0.4% of a typical barrier), and by at most 3.", "separate_reactants": {"about": "The zero of every level is the cluster alone at 1 mol/L, and the etchant together with its waters at 1 mol/L, each in the continuum. The cluster's form has NH₂(Ti)(Ti) and O(Ti) in place of the named form's NH(Ti)(Ti) and OH(Ti), since none was found that is clearly lower by ωB97M-V. Its metal has taken up no more water there, so the other levels include any that it then binds.", "cluster": {"centre": "Ti3", "centre's_charge": 1.51, "centre's_neighbours": [{"atoms": "Ti3–N6", "group": "NH₂(Ti), which leaves", "length_ang": 2.068, "bond_order": 0.58, "charge": -0.94, "hydrogen_bonds_accepted": 0}, {"atoms": "Ti3–O1", "group": "OH(O)", "length_ang": 2.08, "bond_order": 0.37, "charge": -0.38, "hydrogen_bonds_accepted": 0, "angle_from_the_leaving_atom": 87}, {"atoms": "Ti3–O2", "group": "O(O)", "length_ang": 1.869, "bond_order": 0.8, "charge": -0.42, "hydrogen_bonds_accepted": 0, "angle_from_the_leaving_atom": 120}, {"atoms": "Ti3–O4", "group": "OH", "length_ang": 1.803, "bond_order": 1.06, "charge": -0.74, "hydrogen_bonds_accepted": 0, "angle_from_the_leaving_atom": 98}, {"atoms": "Ti3–O5", "group": "OH", "length_ang": 1.798, "bond_order": 1.06, "charge": -0.75, "hydrogen_bonds_accepted": 0, "angle_from_the_leaving_atom": 110}], "highest_filled_eV": -10.706, "lowest_empty_eV": 0.516}, "etchant_with_its_waters": {"molecules": "H₂O₂ + 3 H₂O", "highest_filled_eV": -10.452}}, "mechanism": "binding first: the metal takes a new group, beside its waters or in place of one, and the bond breaks afterwards", "lowest_path_found": [{"point": "the reactants' complex", "molecules": "Ti₂H₁₁NO₉ + H₂O₂ + H₂O", "free_energy_at_25_C_kJ_per_mol": {"ωB97M-V": -1.2, "PBE0-D3(BJ)": 9.3, "r²SCAN-D4": 2.0, "LC-ωPBE-D3(BJ)": 2.3, "ωB97M-V in C-PCM": -3.1}, "energy_without_thermal_terms_by_ωB97M-V_kJ_per_mol": -85.3, "centre": "Ti3", "centre's_charge": 1.4, "centre's_neighbours": [{"atoms": "Ti3–N6", "group": "NH₂(Ti), which leaves", "length_ang": 2.055, "bond_order": 0.58, "charge": -0.95, "hydrogen_bonds_accepted": 0}, {"atoms": "Ti3–O2", "group": "O(O)", "length_ang": 1.918, "bond_order": 0.66, "charge": -0.48, "hydrogen_bonds_accepted": 1, "angle_from_the_leaving_atom": 110}, {"atoms": "Ti3–O5", "group": "O", "length_ang": 1.687, "bond_order": 1.64, "charge": -0.75, "hydrogen_bonds_accepted": 1, "angle_from_the_leaving_atom": 103}, {"atoms": "Ti3–O15", "group": "OH", "length_ang": 1.853, "bond_order": 0.89, "charge": -0.84, "hydrogen_bonds_accepted": 0, "angle_from_the_leaving_atom": 113}]}, {"point": "saddle 1", "what": "Between the two ends of its descents, Ti3–O12 forms.", "unstable_mode_per_cm": "74i", "that_mode_mostly_changes": ["Ti3–O12"], "free_energy_at_25_C_kJ_per_mol": {"ωB97M-V": 16.1, "PBE0-D3(BJ)": 39.2, "r²SCAN-D4": 25.1, "LC-ωPBE-D3(BJ)": 24.5, "ωB97M-V in C-PCM": 17.4}, "energy_without_thermal_terms_by_ωB97M-V_kJ_per_mol": -62.6, "centre": "Ti3", "centre's_charge": 1.37, "centre's_neighbours": [{"atoms": "Ti3–N6", "group": "NH₂(Ti), which leaves", "length_ang": 2.132, "bond_order": 0.47, "charge": -0.92, "hydrogen_bonds_accepted": 0}, {"atoms": "Ti3–O2", "group": "O(O)", "length_ang": 1.951, "bond_order": 0.64, "charge": -0.53, "hydrogen_bonds_accepted": 0, "angle_from_the_leaving_atom": 89}, {"atoms": "Ti3–O4", "group": "O", "length_ang": 1.654, "bond_order": 1.88, "charge": -0.72, "hydrogen_bonds_accepted": 0, "angle_from_the_leaving_atom": 100}, {"atoms": "Ti3–O5", "group": "OH", "length_ang": 1.961, "bond_order": 0.59, "charge": -0.83, "hydrogen_bonds_accepted": 2, "angle_from_the_leaving_atom": 89}, {"atoms": "Ti3–O12", "group": "OH(O)", "length_ang": 2.886, "bond_order": 0.06, "charge": -0.44, "hydrogen_bonds_accepted": 0, "angle_from_the_leaving_atom": 100}, {"atoms": "Ti3–O13", "group": "OH₂", "length_ang": 2.214, "bond_order": 0.27, "charge": -0.71, "hydrogen_bonds_accepted": 0, "angle_from_the_leaving_atom": 165}]}, {"point": "intermediate 1", "what": "an intermediate with the bond whole, and a new group other than water on the metal", "molecules": "Ti₂H₉NO₉ + 3 H₂O", "free_energy_at_25_C_kJ_per_mol": {"ωB97M-V": 5.9, "PBE0-D3(BJ)": 5.7, "r²SCAN-D4": -2.5, "LC-ωPBE-D3(BJ)": 9.0, "ωB97M-V in C-PCM": 2.9}, "energy_without_thermal_terms_by_ωB97M-V_kJ_per_mol": -67.9, "centre": "Ti3", "centre's_charge": 1.45, "centre's_neighbours": [{"atoms": "Ti3–N6", "group": "NH₂(Ti), which leaves", "length_ang": 2.114, "bond_order": 0.5, "charge": -0.94, "hydrogen_bonds_accepted": 0}, {"atoms": "Ti3–O1", "group": "OH(O)", "length_ang": 2.132, "bond_order": 0.31, "charge": -0.37, "hydrogen_bonds_accepted": 0, "angle_from_the_leaving_atom": 96}, {"atoms": "Ti3–O2", "group": "O(O)", "length_ang": 1.916, "bond_order": 0.69, "charge": -0.45, "hydrogen_bonds_accepted": 0, "angle_from_the_leaving_atom": 137}, {"atoms": "Ti3–O4", "group": "OH", "length_ang": 1.813, "bond_order": 1.04, "charge": -0.75, "hydrogen_bonds_accepted": 0, "angle_from_the_leaving_atom": 108}, {"atoms": "Ti3–O5", "group": "OH", "length_ang": 1.786, "bond_order": 1.14, "charge": -0.74, "hydrogen_bonds_accepted": 0, "angle_from_the_leaving_atom": 91}, {"atoms": "Ti3–O11", "group": "OH(O)", "length_ang": 2.287, "bond_order": 0.23, "charge": -0.4, "hydrogen_bonds_accepted": 0, "angle_from_the_leaving_atom": 80}]}, {"point": "saddle 2", "what": "Between the two ends of its descents, Ti3–O12 goes from 2.13 to 1.94 Å and H22 moves from O12 to O10.", "unstable_mode_per_cm": "600i", "that_mode_mostly_changes": ["O10–H22", "O12–H22"], "free_energy_at_25_C_kJ_per_mol": {"ωB97M-V": -0.8, "PBE0-D3(BJ)": 5.4, "r²SCAN-D4": -8.7, "LC-ωPBE-D3(BJ)": 2.4, "ωB97M-V in C-PCM": -7.7}, "energy_without_thermal_terms_by_ωB97M-V_kJ_per_mol": -74.8, "note": "By ωB97M-V, with the thermal terms, it lies under a neighbouring minimum, and so is no barrier from that side.", "centre": "Ti3", "centre's_charge": 1.46, "centre's_neighbours": [{"atoms": "Ti3–N6", "group": "NH₂(Ti), which leaves", "length_ang": 2.061, "bond_order": 0.61, "charge": -0.93, "hydrogen_bonds_accepted": 0}, {"atoms": "Ti3–O2", "group": "OH(O)", "length_ang": 2.276, "bond_order": 0.24, "charge": -0.38, "hydrogen_bonds_accepted": 0, "angle_from_the_leaving_atom": 167}, {"atoms": "Ti3–O4", "group": "OH", "length_ang": 1.807, "bond_order": 1.05, "charge": -0.75, "hydrogen_bonds_accepted": 0, "angle_from_the_leaving_atom": 102}, {"atoms": "Ti3–O5", "group": "OH", "length_ang": 1.89, "bond_order": 0.78, "charge": -0.81, "hydrogen_bonds_accepted": 2, "angle_from_the_leaving_atom": 92}, {"atoms": "Ti3–O11", "group": "O(O)", "length_ang": 1.875, "bond_order": 0.8, "charge": -0.44, "hydrogen_bonds_accepted": 0, "angle_from_the_leaving_atom": 95}, {"atoms": "Ti3–O12", "group": "OH(O)", "length_ang": 2.063, "bond_order": 0.38, "charge": -0.43, "hydrogen_bonds_accepted": 0, "angle_from_the_leaving_atom": 90}], "other_changing_bonds": [{"atoms": "O10–H22", "length_ang": 1.266, "bond_order": 0.37}, {"atoms": "O12–H22", "length_ang": 1.164, "bond_order": 0.46}]}, {"point": "intermediate 2", "what": "an intermediate with the bond whole, and a new group other than water on the metal", "molecules": "Ti₂H₁₃NO₁₁ + H₂O", "free_energy_at_25_C_kJ_per_mol": {"ωB97M-V": -30.5, "PBE0-D3(BJ)": -17.8, "r²SCAN-D4": -39.6, "LC-ωPBE-D3(BJ)": -20.8, "ωB97M-V in C-PCM": -41.1}, "energy_without_thermal_terms_by_ωB97M-V_kJ_per_mol": -112.9, "centre": "Ti3", "centre's_charge": 1.43, "centre's_neighbours": [{"atoms": "Ti3–N6", "group": "NH₂(Ti), which leaves", "length_ang": 2.206, "bond_order": 0.41, "charge": -0.91, "hydrogen_bonds_accepted": 0}, {"atoms": "Ti3–O2", "group": "OH(O)", "length_ang": 2.471, "bond_order": 0.17, "charge": -0.41, "hydrogen_bonds_accepted": 0, "angle_from_the_leaving_atom": 90}, {"atoms": "Ti3–O4", "group": "OH", "length_ang": 1.899, "bond_order": 0.77, "charge": -0.81, "hydrogen_bonds_accepted": 1, "angle_from_the_leaving_atom": 88}, {"atoms": "Ti3–O5", "group": "OH", "length_ang": 1.959, "bond_order": 0.6, "charge": -0.82, "hydrogen_bonds_accepted": 2, "angle_from_the_leaving_atom": 86}, {"atoms": "Ti3–O11", "group": "O(O)", "length_ang": 1.866, "bond_order": 0.84, "charge": -0.43, "hydrogen_bonds_accepted": 0, "angle_from_the_leaving_atom": 79}, {"atoms": "Ti3–O12", "group": "O(O)", "length_ang": 1.873, "bond_order": 0.83, "charge": -0.45, "hydrogen_bonds_accepted": 0, "angle_from_the_leaving_atom": 125}, {"atoms": "Ti3–O14", "group": "OH₂", "length_ang": 2.234, "bond_order": 0.27, "charge": -0.7, "hydrogen_bonds_accepted": 0, "angle_from_the_leaving_atom": 158}]}, {"point": "saddle 3", "what": "Between the two ends of its descents, H25 moves from O2 to O8.", "unstable_mode_per_cm": "669i", "that_mode_mostly_changes": ["O2–H25", "O8–H25"], "free_energy_at_25_C_kJ_per_mol": {"ωB97M-V": -27.0, "PBE0-D3(BJ)": -8.0, "r²SCAN-D4": -39.4, "LC-ωPBE-D3(BJ)": -16.6, "ωB97M-V in C-PCM": -33.3}, "energy_without_thermal_terms_by_ωB97M-V_kJ_per_mol": -94.6, "centre": "Ti3", "centre's_charge": 1.42, "centre's_neighbours": [{"atoms": "Ti3–N6", "group": "NH₂(Ti), which leaves", "length_ang": 2.149, "bond_order": 0.5, "charge": -0.9, "hydrogen_bonds_accepted": 0}, {"atoms": "Ti3–O2", "group": "O(O)", "length_ang": 2.139, "bond_order": 0.36, "charge": -0.47, "hydrogen_bonds_accepted": 1, "angle_from_the_leaving_atom": 94}, {"atoms": "Ti3–O5", "group": "OH", "length_ang": 1.849, "bond_order": 0.94, "charge": -0.8, "hydrogen_bonds_accepted": 0, "angle_from_the_leaving_atom": 96}, {"atoms": "Ti3–O11", "group": "O(O)", "length_ang": 1.919, "bond_order": 0.71, "charge": -0.46, "hydrogen_bonds_accepted": 1, "angle_from_the_leaving_atom": 125}, {"atoms": "Ti3–O12", "group": "O(O)", "length_ang": 1.874, "bond_order": 0.83, "charge": -0.44, "hydrogen_bonds_accepted": 0, "angle_from_the_leaving_atom": 80}, {"atoms": "Ti3–O14", "group": "OH₂", "length_ang": 2.164, "bond_order": 0.33, "charge": -0.72, "hydrogen_bonds_accepted": 0, "angle_from_the_leaving_atom": 77}, {"atoms": "Ti3–O15", "group": "OH₂", "length_ang": 2.233, "bond_order": 0.26, "charge": -0.7, "hydrogen_bonds_accepted": 0, "angle_from_the_leaving_atom": 153}], "other_changing_bonds": [{"atoms": "O2–H25", "length_ang": 1.239, "bond_order": 0.38}, {"atoms": "O8–H25", "length_ang": 1.173, "bond_order": 0.45}]}, {"point": "intermediate 3", "what": "an intermediate with the bond whole, and a new group other than water on the metal", "molecules": "Ti₂H₁₁NO₁₀ + 2 H₂O", "free_energy_at_25_C_kJ_per_mol": {"ωB97M-V": -59.2, "PBE0-D3(BJ)": -44.1, "r²SCAN-D4": -64.1, "LC-ωPBE-D3(BJ)": -52.9, "ωB97M-V in C-PCM": -68.3}, "energy_without_thermal_terms_by_ωB97M-V_kJ_per_mol": -142.0, "centre": "Ti3", "centre's_charge": 1.4, "centre's_neighbours": [{"atoms": "Ti3–N6", "group": "NH₂(Ti), which leaves", "length_ang": 2.154, "bond_order": 0.47, "charge": -0.95, "hydrogen_bonds_accepted": 0}, {"atoms": "Ti3–O1", "group": "OH(O)", "length_ang": 2.238, "bond_order": 0.24, "charge": -0.41, "hydrogen_bonds_accepted": 0, "angle_from_the_leaving_atom": 82}, {"atoms": "Ti3–O2", "group": "O(O)", "length_ang": 1.949, "bond_order": 0.6, "charge": -0.45, "hydrogen_bonds_accepted": 1, "angle_from_the_leaving_atom": 86}, {"atoms": "Ti3–O4", "group": "OH", "length_ang": 1.87, "bond_order": 0.88, "charge": -0.83, "hydrogen_bonds_accepted": 0, "angle_from_the_leaving_atom": 157}, {"atoms": "Ti3–O5", "group": "OH₂", "length_ang": 2.186, "bond_order": 0.27, "charge": -0.7, "hydrogen_bonds_accepted": 0, "angle_from_the_leaving_atom": 79}, {"atoms": "Ti3–O11", "group": "O(O)", "length_ang": 1.897, "bond_order": 0.71, "charge": -0.45, "hydrogen_bonds_accepted": 1, "angle_from_the_leaving_atom": 96}, {"atoms": "Ti3–O12", "group": "O(O)", "length_ang": 1.879, "bond_order": 0.79, "charge": -0.46, "hydrogen_bonds_accepted": 0, "angle_from_the_leaving_atom": 93}]}, {"point": "saddle 4", "what": "Between the two ends of its descents, Ti3–N6 breaks.", "unstable_mode_per_cm": "21i", "that_mode_mostly_changes": ["Ti3–N6"], "free_energy_at_25_C_kJ_per_mol": {"ωB97M-V": -9.8, "PBE0-D3(BJ)": 2.6, "r²SCAN-D4": -24.4, "LC-ωPBE-D3(BJ)": 2.9, "ωB97M-V in C-PCM": -12.4}, "energy_without_thermal_terms_by_ωB97M-V_kJ_per_mol": -77.1, "centre": "Ti3", "centre's_charge": 1.42, "centre's_neighbours": [{"atoms": "Ti3–N6", "group": "NH₂(Ti), which leaves", "length_ang": 3.243, "bond_order": 0.04, "charge": -0.84, "hydrogen_bonds_accepted": 0}, {"atoms": "Ti3–O1", "group": "OH(O)", "length_ang": 2.094, "bond_order": 0.36, "charge": -0.4, "hydrogen_bonds_accepted": 0, "angle_from_the_leaving_atom": 77}, {"atoms": "Ti3–O2", "group": "O(O)", "length_ang": 1.913, "bond_order": 0.68, "charge": -0.47, "hydrogen_bonds_accepted": 0, "angle_from_the_leaving_atom": 72}, {"atoms": "Ti3–O4", "group": "OH", "length_ang": 1.826, "bond_order": 0.99, "charge": -0.78, "hydrogen_bonds_accepted": 0, "angle_from_the_leaving_atom": 175}, {"atoms": "Ti3–O5", "group": "OH₂", "length_ang": 2.088, "bond_order": 0.36, "charge": -0.73, "hydrogen_bonds_accepted": 0, "angle_from_the_leaving_atom": 81}, {"atoms": "Ti3–O11", "group": "O(O)", "length_ang": 1.891, "bond_order": 0.74, "charge": -0.49, "hydrogen_bonds_accepted": 0, "angle_from_the_leaving_atom": 78}, {"atoms": "Ti3–O12", "group": "O(O)", "length_ang": 1.87, "bond_order": 0.8, "charge": -0.48, "hydrogen_bonds_accepted": 0, "angle_from_the_leaving_atom": 76}]}, {"point": "the products' complex", "molecules": "TiH₅O₇⁻ + TiH₁₀NO₅⁺", "free_energy_at_25_C_kJ_per_mol": {"ωB97M-V": -113.9, "PBE0-D3(BJ)": -91.3, "r²SCAN-D4": -119.2, "LC-ωPBE-D3(BJ)": -106.0, "ωB97M-V in C-PCM": -116.3}, "energy_without_thermal_terms_by_ωB97M-V_kJ_per_mol": -188.2, "centre": "Ti3", "centre's_charge": 1.39, "centre's_neighbours": [{"atoms": "Ti3–N6", "group": "NH₃(Ti), which leaves", "length_ang": 6.457, "bond_order": 0, "charge": -0.78, "hydrogen_bonds_accepted": 0}, {"atoms": "Ti3–O1", "group": "O(O)", "length_ang": 1.904, "bond_order": 0.74, "charge": -0.51, "hydrogen_bonds_accepted": 0}, {"atoms": "Ti3–O2", "group": "O(O)", "length_ang": 1.883, "bond_order": 0.77, "charge": -0.49, "hydrogen_bonds_accepted": 0}, {"atoms": "Ti3–O4", "group": "OH₂", "length_ang": 2.263, "bond_order": 0.23, "charge": -0.72, "hydrogen_bonds_accepted": 0}, {"atoms": "Ti3–O5", "group": "OH", "length_ang": 1.885, "bond_order": 0.8, "charge": -0.8, "hydrogen_bonds_accepted": 1}, {"atoms": "Ti3–O11", "group": "O(O)", "length_ang": 1.967, "bond_order": 0.56, "charge": -0.49, "hydrogen_bonds_accepted": 1}, {"atoms": "Ti3–O12", "group": "O(O)", "length_ang": 1.934, "bond_order": 0.62, "charge": -0.47, "hydrogen_bonds_accepted": 1}, {"atoms": "Ti3–O15", "group": "OH₂", "length_ang": 2.188, "bond_order": 0.26, "charge": -0.71, "hydrogen_bonds_accepted": 0}]}], "barrier": {"at_25_C_kJ_per_mol": {"ωB97M-V": 49.4, "PBE0-D3(BJ)": 46.7, "r²SCAN-D4": 39.8, "LC-ωPBE-D3(BJ)": 55.8, "ωB97M-V in C-PCM": 55.9}, "range_over_the_methods_kJ_per_mol": 16.1, "that_range_as_percent_of_ωB97M-V's_barrier": 33, "by_ωB97M-V_it_runs": "from intermediate 3 to saddle 4", "its_parts_by_ωB97M-V_kJ_per_mol": {"energy_in_a_vacuum": 125.9, "the_continuum": -61.0, "zero_point_energy": -13.5, "thermal_enthalpy": 1.1, "minus_T_times_entropy": -3.1}, "the_same_rise_by_the_structures'_B3LYP-D4_kJ_per_mol": 49.6}, "rates": [{"celsius": 25, "barrier_by_ωB97M-V_kJ_per_mol": 49.4, "log10_of_the_rate_per_second_with_1_mol_per_L_of_etchant": {"ωB97M-V": 4.1, "PBE0-D3(BJ)": 4.6, "r²SCAN-D4": 5.8, "LC-ωPBE-D3(BJ)": 3.0, "ωB97M-V in C-PCM": 3.0}}, {"celsius": 80, "barrier_by_ωB97M-V_kJ_per_mol": 49.0, "log10_of_the_rate_per_second_with_1_mol_per_L_of_etchant": {"ωB97M-V": 5.6, "PBE0-D3(BJ)": 5.4, "r²SCAN-D4": 7.1, "LC-ωPBE-D3(BJ)": 4.7, "ωB97M-V in C-PCM": 4.7}}], "other_minima": [{"point": "intermediate 4", "what": "an intermediate with the bond whole, and a new group other than water on the metal", "molecules": "Ti₂H₁₁NO₁₀ + 2 H₂O", "free_energy_at_25_C_kJ_per_mol": {"ωB97M-V": -35.5, "PBE0-D3(BJ)": -27.2, "r²SCAN-D4": -50.5, "LC-ωPBE-D3(BJ)": -28.1, "ωB97M-V in C-PCM": -51.5}, "energy_without_thermal_terms_by_ωB97M-V_kJ_per_mol": -102.7, "note": "It's the same molecule as intermediate 2, but for its conformer and any protons away from the centre, with a side-on ligand's further bond counted otherwise. So no saddle need be crossed between them.", "centre": "Ti3", "centre's_charge": 1.43, "centre's_neighbours": [{"atoms": "Ti3–N6", "group": "NH₂(Ti), which leaves", "length_ang": 2.115, "bond_order": 0.51, "charge": -0.95, "hydrogen_bonds_accepted": 0}, {"atoms": "Ti3–O1", "group": "OH(O)", "length_ang": 2.131, "bond_order": 0.33, "charge": -0.38, "hydrogen_bonds_accepted": 0, "angle_from_the_leaving_atom": 88}, {"atoms": "Ti3–O2", "group": "O(O)", "length_ang": 1.891, "bond_order": 0.76, "charge": -0.42, "hydrogen_bonds_accepted": 0, "angle_from_the_leaving_atom": 95}, {"atoms": "Ti3–O4", "group": "OH", "length_ang": 1.888, "bond_order": 0.83, "charge": -0.8, "hydrogen_bonds_accepted": 1, "angle_from_the_leaving_atom": 161}, {"atoms": "Ti3–O5", "group": "OH₂", "length_ang": 2.145, "bond_order": 0.32, "charge": -0.73, "hydrogen_bonds_accepted": 0, "angle_from_the_leaving_atom": 78}, {"atoms": "Ti3–O11", "group": "OH(O)", "length_ang": 2.063, "bond_order": 0.4, "charge": -0.38, "hydrogen_bonds_accepted": 0, "angle_from_the_leaving_atom": 88}, {"atoms": "Ti3–O12", "group": "O(O)", "length_ang": 1.889, "bond_order": 0.76, "charge": -0.43, "hydrogen_bonds_accepted": 0, "angle_from_the_leaving_atom": 93}]}], "net_reaction": {"about": "That bond's reaction with the neutral reagent, between separate molecules in the continuum with no explicit water, each at 1 mol/L but for water, which is pure. The form of O[O][Ti]([OH])([OH])[NH][Ti]([OH])([OH])[OH] that is used has NH₂(Ti)(Ti) and O(Ti) in place of the named form's NH(Ti)(Ti) and OH(Ti), since none was found that is clearly lower by ωB97M-V. The form of [NH2][Ti]([OH])([OH])[OH] that is used has NH₃(Ti) and O(Ti) in place of the named form's NH₂(Ti) and OH(Ti), since none was found that is clearly lower by ωB97M-V. Against eight measured equilibria, ωB97M-V's net reactions are 28 kJ/mol (109%) too favourable for the four in which HF replaces a borate's OH, and 6 (47%) off on average for the rest.", "smiles": "OO + O[O][Ti]([OH])([OH])[NH][Ti]([OH])([OH])[OH] >> O[O][Ti]([OH])([OH])[O]O + [NH2][Ti]([OH])([OH])[OH]", "free_energy_at_25_C_kJ_per_mol": {"ωB97M-V": -57.4, "PBE0-D3(BJ)": -47.6, "r²SCAN-D4": -60.6, "LC-ωPBE-D3(BJ)": -50.3, "CCSD(T)": -68.7, "ωB97M-V in C-PCM": -57.0}, "energy_without_thermal_terms_by_ωB97M-V_kJ_per_mol": -58.7}, "other_saddles_or_held_points": {"about": "These are the structures' own B3LYP-D4 energies, with no thermal terms, above the reactants' complex. None is on the paths above.", "list": [{"between": ["intermediate 4", "intermediate 3"], "is_a_saddle": true, "energy_kJ_per_mol": 28.0, "changing_bonds_ang": ["O–H 1.18", "O–H 1.24"]}, {"between": ["the products' complex", "intermediate 2"], "is_a_saddle": true, "energy_kJ_per_mol": 31.8, "changing_bonds_ang": ["Ti–N 3.06"]}, {"between": ["the products' complex", "intermediate 4"], "is_a_saddle": true, "energy_kJ_per_mol": 35.2, "changing_bonds_ang": ["Ti–N 3.14"]}, {"between": ["the reactants' complex", "an intermediate with the bond whole, and a new group other than water on the metal"], "is_a_saddle": true, "energy_kJ_per_mol": 40.6, "changing_bonds_ang": ["Ti–O 2.83"]}, {"between": ["intermediate 1", "an intermediate with the bond whole, and a new group other than water on the metal"], "is_a_saddle": true, "energy_kJ_per_mol": 49.8, "changing_bonds_ang": ["O–H 1.19", "O–H 1.23"]}, {"between": ["intermediate 1", "a side reaction's product"], "is_a_saddle": true, "energy_kJ_per_mol": 58.1, "changing_bonds_ang": ["Ti–O 2.67", "O–H 1.25", "O–H 1.17"]}, {"between": ["the products' complex", "intermediate 1"], "is_a_saddle": true, "energy_kJ_per_mol": 68.6, "changing_bonds_ang": ["Ti–N 3.04"]}, {"between": ["intermediate 4", "intermediate 1"], "is_a_saddle": true, "energy_kJ_per_mol": 71.3, "changing_bonds_ang": ["O–H 4.33"]}]}, "starts_in_the_search": 31529, "doubts": ["Some of these results are doubtful; see the notes after them."], "series": ["Ti(OH)₂–NHTi(OH)₃, with OH or OOH on the centre, in which what changes is the number of OOH groups on the centre", "Ti(OOH)(OH)₂–NHTi(OH)₃ with each etchant"], "structures_ang": {"the separate cluster": ["O 0.306 1.453 1.541", "O -0.389 2.413 0.696", "Ti 0.699 1.477 -0.501", "O -0.212 1.579 -2.054", "O 2.331 2.186 -0.757", "N 0.823 -0.584 -0.375", "Ti -0.826 -1.591 0.425", "O -0.344 -3.295 0.944", "O -1.180 -0.556 1.719", "O -2.134 -1.607 -0.872", "H -0.382 0.675 1.721", "H -1.145 1.363 -2.215", "H 2.814 2.800 -0.179", "H 1.059 -0.968 -1.298", "H -0.162 -3.550 1.862", "H 1.618 -0.811 0.239", "H -2.877 -0.984 -0.896"], "the reactants' complex": ["O 2.045 1.400 1.707", "O 1.946 -0.058 1.799", "Ti 0.208 0.289 2.533", "O 0.838 -0.926 -0.611", "O -0.558 -1.213 2.615", "N -0.940 1.299 1.160", "Ti -0.554 1.207 -0.974", "O -0.172 0.534 -2.980", "O -1.465 2.482 -1.461", "O 1.201 1.910 -0.700", "O -0.802 -3.086 0.025", "O -1.834 -2.374 0.730", "O -2.056 -0.319 -0.974", "O 1.973 -1.028 -3.060", "O 0.236 1.117 4.190", "H 1.816 1.602 0.736", "H 0.351 -1.744 -0.377", "H 2.819 -0.556 -3.098", "H -0.867 2.299 1.378", "H -0.646 -3.875 0.576", "H 0.661 0.007 -3.151", "H 1.350 2.848 -0.896", "H -1.929 1.062 1.290", "H -2.031 -1.075 -0.322", "H 1.391 -0.717 0.173", "H -2.976 -0.015 -1.017", "H 1.761 -1.110 -2.097", "H -0.231 1.214 -3.668", "H -0.206 0.750 4.971", "H -1.327 -1.924 1.503"], "saddle 1": ["O 0.702 -2.468 2.220", "O 0.617 -2.339 0.780", "Ti -1.077 -1.578 0.182", "O -2.307 -2.065 1.175", "O -1.791 -0.551 -1.327", "N -0.549 0.261 1.123", "Ti 0.935 1.582 0.412", "O 2.029 1.288 1.850", "O 1.529 3.226 -0.189", "O 1.852 0.424 -0.751", "O 0.062 -1.010 -3.128", "O 0.784 -1.592 -2.023", "O -1.212 -3.336 -1.157", "O -0.606 1.759 -1.088", "O -0.386 2.975 1.662", "H 1.356 -1.785 2.452", "H -1.132 0.918 -1.267", "H -2.749 -0.530 -1.470", "H -0.289 0.017 2.083", "H 2.186 0.437 2.288", "H 0.994 4.024 -0.311", "H 2.708 0.092 -0.439", "H -0.795 -0.781 -2.669", "H 1.230 -0.799 -1.591", "H -1.167 -4.197 -0.711", "H -0.445 -3.303 -1.757", "H -0.323 2.114 -1.944", "H -1.439 0.762 1.211", "H 0.033 3.821 1.889", "H -0.749 2.634 2.495"], "intermediate 1": ["O -1.794 -1.558 -0.474", "O -1.620 -2.754 0.336", "Ti -0.684 -1.417 1.340", "O 0.456 -2.260 2.470", "O -1.972 -0.804 2.415", "N 0.035 0.545 1.016", "Ti -0.509 1.620 -0.648", "O 0.333 0.858 -1.901", "O 0.037 3.364 -0.409", "O -2.365 1.532 -0.811", "O 0.940 -1.837 -0.215", "O 0.598 -1.717 -1.607", "O -3.547 1.196 1.649", "O 3.031 1.267 -1.785", "O 3.249 -0.755 -0.011", "H -1.135 -1.682 -1.210", "H 1.209 -2.826 2.232", "H -2.622 -0.074 2.187", "H 1.059 0.483 1.008", "H 1.880 -1.431 -0.136", "H 0.813 3.746 -0.848", "H -2.794 0.933 -1.441", "H -0.210 1.088 1.850", "H 0.554 -0.712 -1.759", "H -3.193 1.346 0.737", "H -4.478 0.956 1.527", "H 3.430 1.096 -2.652", "H 2.056 1.170 -1.922", "H 3.974 -1.351 -0.253", "H 3.268 -0.020 -0.684"], "saddle 2": ["O -0.913 2.609 -2.254", "O 0.405 2.100 -1.987", "Ti 0.287 -0.139 -1.596", "O -0.119 -0.435 -3.332", "O -1.251 0.422 -0.651", "N 0.170 -2.031 -0.788", "Ti 0.011 -2.059 1.373", "O -0.066 -3.613 1.913", "O -0.295 -0.764 2.733", "O 1.941 -1.547 1.264", "O 2.161 -0.073 -1.552", "O 1.740 0.356 -0.218", "O 0.805 3.340 0.253", "O -2.058 -1.713 0.807", "O -0.778 1.669 1.744", "H -1.463 1.988 -1.716", "H 0.334 -0.397 -4.187", "H -1.149 0.937 0.189", "H -0.641 -2.508 -1.196", "H 2.575 -2.206 0.943", "H -0.672 -1.001 3.593", "H 1.938 -0.547 0.488", "H 0.657 2.590 -1.126", "H 0.989 -2.574 -1.077", "H 0.313 2.755 0.881", "H 1.727 3.319 0.551", "H -2.034 -0.932 0.191", "H -2.508 -2.428 0.327", "H -1.515 2.079 2.220", "H -0.592 0.804 2.209"], "intermediate 2": ["O 0.540 1.451 2.445", "O -0.033 0.283 1.824", "Ti -1.373 0.911 -0.155", "O -2.084 -0.779 0.343", "O 0.030 2.263 0.045", "N 0.055 -0.166 -1.445", "Ti 1.772 -1.077 -0.818", "O 3.258 -1.215 -1.882", "O 1.063 -2.700 -1.056", "O 2.047 -1.106 1.043", "O -2.111 1.238 -1.837", "O -2.833 1.905 -0.779", "O 2.254 1.059 -0.627", "O -2.278 1.694 1.731", "O -1.530 -3.162 -0.772", "H 0.533 2.065 1.657", "H 0.110 -2.987 -0.933", "H -0.157 3.153 -0.289", "H -0.522 -0.848 -1.942", "H 3.894 -0.486 -1.959", "H 2.973 1.261 -0.008", "H 2.038 -1.971 1.482", "H -1.788 -3.844 -0.134", "H -2.207 -0.955 1.288", "H 1.470 1.631 -0.361", "H 0.302 0.542 -2.144", "H -2.795 2.507 1.607", "H -1.630 1.898 2.428", "H -1.777 -2.295 -0.346", "H 0.777 -0.270 1.595"], "saddle 3": ["O -3.362 0.526 0.900", "O -2.013 0.881 0.522", "Ti -0.501 0.281 1.911", "O 0.510 -0.652 -3.801", "O 0.828 0.308 3.197", "N 0.608 -0.856 0.464", "Ti 0.212 -0.781 -1.600", "O -1.469 -0.398 -1.444", "O 0.189 -2.629 -1.899", "O 0.982 0.987 -1.655", "O -1.978 -0.398 2.930", "O -1.276 -1.405 2.168", "O 2.767 -1.242 -1.745", "O 0.506 1.812 0.760", "O -1.171 2.203 2.831", "H -3.189 0.088 1.775", "H 0.340 0.213 -4.209", "H 0.710 1.596 -0.207", "H 0.555 -1.835 0.753", "H 2.997 -2.091 -1.335", "H 0.983 -3.120 -2.158", "H 1.921 1.076 -1.876", "H 1.591 -0.591 0.578", "H -1.237 2.158 3.799", "H -1.797 0.245 -0.519", "H 3.017 -1.349 -2.677", "H 0.085 2.685 0.780", "H 1.204 1.119 3.571", "H 0.039 -1.307 -4.340", "H -2.052 2.475 2.525"], "intermediate 3": ["O 1.725 -0.610 1.501", "O 0.605 -1.116 0.724", "Ti -0.382 -0.130 2.086", "O -0.122 -1.355 3.476", "O 0.121 1.323 3.640", "N 0.008 1.614 0.884", "Ti 0.507 1.149 -1.103", "O -1.561 0.613 -1.126", "O 0.506 2.576 -1.925", "O 2.298 0.804 -0.555", "O -1.958 -0.661 1.174", "O -2.207 0.276 2.267", "O 0.666 -0.314 -2.621", "O 1.465 -2.535 -1.418", "O -1.892 -0.619 -3.555", "H 2.149 0.017 0.823", "H -0.180 2.243 3.567", "H -0.087 1.037 4.544", "H 0.772 2.175 1.271", "H 0.917 -3.319 -1.578", "H -1.879 0.141 -1.930", "H 2.995 1.469 -0.647", "H -0.820 2.213 0.933", "H -0.167 -0.485 -3.121", "H 0.753 -1.619 3.795", "H 0.972 -1.203 -2.272", "H 1.153 -2.167 -0.556", "H -1.853 0.098 -0.321", "H -2.240 -0.106 -4.302", "H -2.263 -1.510 -3.657"], "saddle 4": ["O -2.314 -0.818 -0.798", "O -1.928 -1.169 -2.159", "Ti -1.519 -2.726 -1.126", "O -3.076 -3.680 -1.102", "O -1.133 -2.734 0.926", "N 1.108 -0.824 -1.108", "Ti 1.003 0.367 0.352", "O -0.730 1.034 -0.209", "O 2.776 0.302 0.875", "O 0.745 2.103 2.171", "O -0.530 -3.415 -2.583", "O -0.082 -3.914 -1.280", "O 0.283 4.272 0.484", "O 0.289 -0.781 1.685", "O 1.606 2.228 -0.714", "H -1.657 -0.038 -0.534", "H -0.572 -1.948 1.282", "H -0.704 -3.540 1.255", "H 1.919 -1.410 -1.306", "H 2.555 2.425 -0.723", "H 1.160 3.048 -0.383", "H 0.500 2.943 1.725", "H 0.480 -0.790 -1.911", "H -0.019 1.882 2.725", "H -3.105 -4.603 -0.802", "H 0.698 5.139 0.612", "H 0.180 -0.474 2.599", "H -0.839 1.773 -0.825", "H 3.524 0.889 0.695", "H -0.619 4.459 0.176"], "the products' complex": ["O -0.655 -1.108 4.107", "O 0.750 -0.894 3.752", "Ti -0.328 -1.171 2.232", "O -0.245 -3.397 2.633", "O -0.832 0.576 1.735", "N -0.393 1.771 -3.515", "Ti 1.153 1.284 -2.043", "O 1.640 3.075 -1.802", "O -0.709 1.977 -0.540", "O -0.047 -0.492 -1.787", "O 0.005 -1.826 0.408", "O 1.220 -1.379 1.090", "O 2.241 0.671 -3.121", "O 2.040 0.718 -0.197", "O -2.429 -1.745 2.021", "H -0.557 2.892 -0.262", "H 0.295 -3.903 2.005", "H -0.061 2.448 -4.207", "H -0.713 0.949 -4.033", "H 2.394 3.434 -2.294", "H -0.748 1.452 0.306", "H 0.099 -1.163 -2.471", "H 2.090 1.442 0.448", "H -1.215 2.180 -3.062", "H -0.065 -0.995 -0.901", "H 0.074 -3.641 3.517", "H 1.720 -0.098 0.316", "H -1.298 1.112 2.395", "H -2.580 -2.703 2.080", "H -2.845 -1.463 1.190"], "intermediate 4": ["O -2.253 1.011 -1.160", "O -1.971 -0.114 -2.034", "Ti -0.237 0.403 -1.487", "O 0.065 1.750 -2.775", "O 0.492 1.892 -0.126", "N -0.321 -0.607 0.370", "Ti 1.264 -1.103 1.770", "O 1.271 0.756 2.075", "O 2.787 -1.495 2.690", "O 0.028 -2.046 2.775", "O 1.583 -0.508 -1.827", "O 0.398 -1.128 -2.394", "O 1.991 -1.904 0.171", "O -2.424 2.882 -2.952", "O -2.731 -1.817 2.621", "H -2.482 1.763 -1.808", "H 0.858 1.564 0.751", "H 1.074 2.599 -0.443", "H -1.005 -0.106 0.947", "H -1.490 2.624 -3.144", "H 3.733 -1.629 2.538", "H 0.330 -2.608 3.508", "H -0.768 -1.501 0.144", "H 2.862 -2.321 0.244", "H 0.730 2.451 -2.710", "H 1.828 -1.130 -1.000", "H -2.931 2.639 -3.743", "H 1.979 1.125 2.625", "H -1.750 -1.898 2.664", "H -2.911 -1.544 1.709"]}, "notes_on_the_results": {"doubts": ["For saddle 4: the surface is so flat that the vibrations don't confirm it as a saddle."]}, "run_times": ["search by a learned potential (OrbMol-v2) plus a model of solvation, 3 runs (30 atoms): 683 to 1,034 s each on 32 vCPUs (AMD EPYC, Intel Xeon).", "convergence of saddles, with the descents to their ends, by B3LYP-D4 in C-PCM water, in PySCF, 25 runs (30 atoms): 489 to 3,090 s each on 16 vCPUs (AMD EPYC, Intel Xeon).", "relaxation of the lowest candidates by B3LYP-D4 in C-PCM water, in PySCF, 22 runs (30 atoms): 232 to 1,639 s each on 16 vCPUs (AMD EPYC, Intel Xeon).", "search by a learned potential (OrbMol-v2) plus a model of solvation, 10 runs (10 to 30 atoms): 38 to 2,888 s each on 16 vCPUs (AMD EPYC, Intel Xeon).", "vibrations by B3LYP-D4 in C-PCM water, in PySCF, 13 runs (30 atoms): 946 to 2,187 s each on 32 vCPUs (AMD EPYC, Intel Xeon).", "def2-TZVPD single points in PySCF, in four functionals in SMD water, and in ωB97M-V also in C-PCM and a vacuum, 28 runs (30 atoms): 1,233 to 2,503 s each on 8 vCPUs (AMD EPYC, Intel Xeon).", "relaxation of the lowest candidates by B3LYP-D4 in C-PCM water, in PySCF (17 atoms): 375 s on 8 vCPUs (AMD EPYC).", "vibrations by B3LYP-D4 in C-PCM water, in PySCF (17 atoms): 475 s on 16 vCPUs (AMD EPYC).", "relaxation of the lowest candidates by B3LYP-D4 in C-PCM water, in PySCF, 4 runs (4 to 13 atoms): 19 to 183 s each on 4 vCPUs (AMD EPYC).", "vibrations by B3LYP-D4 in C-PCM water, in PySCF, 4 runs (4 to 13 atoms): 13 to 274 s each on 4 vCPUs (AMD EPYC, Intel Xeon).", "search by a learned potential (OrbMol-v2) plus a model of solvation, 2 runs (4 to 10 atoms): 60 to 238 s each on 4 vCPUs (AMD EPYC).", "def2-TZVPD single points in PySCF, in four functionals in SMD water, and in ωB97M-V also in C-PCM and a vacuum, 5 runs (4 to 17 atoms): 22 to 660 s each on 4 vCPUs (AMD EPYC, Intel Xeon)."]}